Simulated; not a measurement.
{"formula": "BaBiGaO4", "space_group": "P2_1/m", "property": "orbital make-up of the electronic states", "method": {"name": "r²SCAN, with Löwdin's projections of the states", "program": "our DFT code", "known_error": "In our tests on 61 crystals, our DFT code and VASP agreed within 0.05 eV on a centre and 1 point on a share nine times in ten, but another choice of orbitals often changes a share by 10 to 60% of itself, and typically moves a centre by 0.1 eV, or by 0.3 for an early metal's d and 0.7 for a metal's p."}, "notes": ["Our DFT code projects the states on free atoms' orbitals, made orthogonal by Löwdin's method, and our own script averages over energy, so counts and shares are approximate.", "A shell's centre is the mean energy of the middle 80% of its filled states, over all its element's atoms, and its marks are the means around their 10% and 90% points. Its count includes its share of the bonds, so a formally empty shell has one too.", "What a shell has below the lowest energy that is counted, as in the 2s bands of N, O and F, is left out, so its count can be short.", "Energies are from the valence-band top, and states are counted down to −12 eV, or −17 for Ba 5p, Bi 6s and Ga 4s. A shell may have gaps between its marks, so its centre is a mean and needn't be a level. Weight in a distant band can pull a mark far out, and the centre too.", "The shares of the highest filled and the lowest empty state are means over any states that are degenerate with them. Those within 0.3 eV can differ, since a flatter band nearby can outweigh that state.", "The rest of the states lies in shells that aren't named, such as most elements' outer s, or in no orbital, as between the atoms. Most metals' empty p shells aren't projected on, so their neighbours' counts and shares take in part of that weight.", "The empty d shell of Ba is projected on for the shares, and not for the counts.", "The d shell of Ba is wide enough to take in part of the neighbours' states, so its weight in the filled states can be too high.", "These states are calculated without spin–orbit coupling, which would split Ba 5p and Bi 6p.", "The remaining notes are on the crystal's structure and ground state.", "With spin–orbit coupling a gap in r²SCAN is usually too narrow, so it needn't be nearer the real one than the gap without."], "structure": {"cell": {"a": 6.38, "b": 5.848, "c": 7.489, "beta": 115.08}, "sites": [["Ba", "2e", 0.2052, 0.25, 0.4677], ["Bi", "2e", 0.3069, 0.25, 0.0352], ["Ga", "2e", 0.78, 0.25, 0.7963], ["O", "2e", 0.9565, 0.25, 0.6596], ["O", "2e", 0.9906, 0.25, 0.061], ["O", "4f", 0.4229, 0.5044, 0.2578]], "relaxed_in": "r²SCAN", "starting_structure": "a calculated one from the Alexandria database"}, "values": {"filled_shells": {"Ba 5p": {"electrons_per_atom": 5.9, "centre_eV": -10.57, "lower_mark_eV": -10.7, "upper_mark_eV": -9.8}, "Bi 6s": {"electrons_per_atom": 1.6, "centre_eV": -8.19, "lower_mark_eV": -9.4, "upper_mark_eV": -1.4}, "Bi 6p": {"electrons_per_atom": 1.5, "centre_eV": -2.96, "lower_mark_eV": -4.4, "upper_mark_eV": -1.2}, "Ga 4s": {"electrons_per_atom": 0.5, "centre_eV": -5.04, "lower_mark_eV": -9.6, "upper_mark_eV": -4.1}, "Ga 4p": {"electrons_per_atom": 0.8, "centre_eV": -3.01, "lower_mark_eV": -6.0, "upper_mark_eV": -1.5}, "O 2p": {"electrons_per_atom": 5.1, "centre_eV": -1.82, "lower_mark_eV": -4.4, "upper_mark_eV": -0.4}}, "shares_within_0.3_eV_of_the_valence_band_top_percent": {"O 2p": 84, "Bi 6s": 7, "Bi 6p": 4, "Ba 5d": 2, "Ga 4p": 1, "the rest": 3}, "shares_within_0.3_eV_of_the_conduction_band_bottom_percent": {"Bi 6p": 56, "O 2p": 21, "Ba 5d": 8, "Ga 4p": 1, "Bi 6s": 1, "the rest": 12}, "shares_of_the_highest_filled_state_percent": {"O 2p": 83, "Bi 6s": 7, "Bi 6p": 4, "Ba 5d": 2, "the rest": 3}, "shares_of_the_lowest_empty_state_percent": {"Bi 6p": 51, "O 2p": 21, "Ba 5d": 13, "Ga 4p": 1, "Bi 6s": 1, "the rest": 13}}, "ground_state": {"method": "r²SCAN", "program": "our DFT code", "energy_above_hull_meV_per_atom": 70, "magnetic_order": "none"}, "notes_on_the_results": {"notes": ["The highest energy at which Ba 5p holds most of the states is −10.30 eV, and the next band begins 1.10 eV above that.", "The remaining notes are on the crystal's structure and ground state.", "Without spin–orbit coupling, a wide gap in r²SCAN of an oxide of Bi is typically within about 10% of the measured edge of absorption."]}, "run_times": {"this_property": ["Our DFT code, r²SCAN single point with density of states, 2 runs (14 atoms, 100 k-points, 800-point k-mesh for the density of states): 32 to 40 s each on 16 vCPUs (AMD EPYC).", "Of these, the runs added for the analysis of the shells (methods run: r²SCAN) used 8.5 vCPU-minutes.", "Of these, the runs added for the analysis of the band edges (methods run: r²SCAN) used 11 vCPU-minutes.", "A calculation may also rest on runs that weren't added for it."]}}